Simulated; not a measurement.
{"formula": "ZrTa5Ru6", "space_group": "P2/m", "property": "relaxed structure and formation energy", "method": {"name": "r²SCAN", "program": "dft", "known_error": "On alloys and other crystals with few anions or none in our tests, it missed measured formation enthalpies by 0.05 eV per atom and volumes by 1.5% on average. Its competing phases and elements may have used any of our builds. Put on one zero, their energies agreed within 0.13 meV per atom in nine of ten, but about one magnetic run in fifty ended in another state."}, "notes": ["A learned potential took the relaxation's first steps, and DFT finished it. No distortion of lower symmetry was looked for, except any that an order of spins or orbitals brings, so the crystal may be unstable against one.", "The values with spin–orbit coupling rest on a further run, with no atom moved. All the others leave it out.", "The hull is built from a list of measured and predicted phases of these elements, in the same method. Most of those were relaxed by a learned potential and then loosely by DFT, which in a few left the potential's cell as it was.", "In our tests the cohesive energies of 22 transition metals missed by 0.4 eV per atom on average, and a compound carries its elements' errors in proportion.", "The states at the Fermi level are averaged over about 0.1 eV.", "A label such as Ta1 counts that element's sites, in the structure's order.", "The formation energy is relative to ω-Zr (lower in r²SCAN than its usual form), bcc Ta and hcp Ru.", "Our list of phases has no other structure of this formula, so none was compared."], "values": {"formation_energy_eV_per_atom": -0.419, "energy_above_hull_meV_per_atom": 58, "cohesive_energy_eV_per_atom": 7.36, "band_gap_eV": 0.0, "states_at_fermi_level_per_eV_per_atom": 0.62, "unenhanced_sommerfeld_coefficient_mJ_per_K2_per_mol_of_atoms": 1.47, "density_g_per_cm3": 13.9, "volume_Å3_per_atom": 15.95, "magnetic_order": "none", "formation_energy_with_spin_orbit_eV_per_atom": -0.427, "band_gap_with_spin_orbit_eV": 0.0, "states_at_fermi_level_with_spin_orbit_per_eV_per_atom": 0.62, "dimensions_of_bonding": 3, "is_polar": false, "nearest_neighbours_Å": {"Ta–Ru": 2.66, "Zr–Ru": 2.69}, "neighbours": {"Zr": "8 Ru (4 at 2.69 and 4 at 2.76 Å) and 6 Ta (2 at 3.08, 2 at 3.24 and 2 at 3.32 Å)", "Ta1": "8 Ru (4 at 2.66 and 4 at 2.72 Å), 2 Zr at 3.08 Å and 4 Ta (2 at 3.22 and 2 at 3.31 Å)", "Ta2": "8 Ru at 2.73 to 2.85 Å, 4 Ta (1 at 2.81, 2 at 3.09 and 1 at 3.41 Å) and 2 Zr at 3.24 and 3.32 Å", "Ta3": "8 Ru at 2.70 to 2.81 Å and 6 Ta at 2.85 to 3.43 Å", "Ru1": "6 Ta (2 at 2.72, 2 at 2.79 and 2 at 2.85 Å), 2 Zr at 2.76 Å and 6 Ru at 3.02 to 3.17 Å", "Ru2": "7 Ta at 2.66 to 2.82 Å, 1 Zr at 2.69 Å and 5 Ru at 3.04 to 3.17 Å"}, "lowest_mixture_of_other_formulas": [{"formula": "TaRu", "space_group": "P2/m", "share_of_atoms": 0.833, "formation_energy_eV_per_atom": -0.429, "structure_is_from": "our own calculations"}, {"formula": "ZrRu", "space_group": "Pm-3m", "share_of_atoms": 0.167, "formation_energy_eV_per_atom": -0.72, "structure_is_from": "the Materials Project"}], "energy_above_that_mixture_meV_per_atom": 58}, "structure": {"cell": {"a": 4.525, "b": 6.17, "c": 7.071, "beta": 104.13}, "sites": [["Zr", "1a", 0, 0, 0], ["Ta", "1b", 0, 0.5, 0], ["Ta", "2m", 0.3549, 0, 0.6542], ["Ta", "2n", 0.3551, 0.5, 0.6574], ["Ru", "2j", 0.5, 0.2555, 0], ["Ru", "4o", 0.1276, 0.2533, 0.3189]], "relaxed_in": "r²SCAN", "before_relaxation": {"source": "a calculated one from the Alexandria database", "space_group": "P2/m", "cell": {"a": 4.565, "b": 6.196, "c": 7.108, "beta": 104.2}, "sites": [["Zr", "1a", 0, 0, 0], ["Ta", "1b", 0, 0.5, 0], ["Ta", "2m", 0.3551, 0, 0.6542], ["Ta", "2n", 0.3554, 0.5, 0.6574], ["Ru", "2j", 0.5, 0.2557, 0], ["Ru", "4o", 0.1287, 0.2535, 0.3201]]}}, "notes_on_the_results": {"notes": ["No lower state came from starting with parallel or opposed spins."]}, "run_times": {"relaxation_and_ground_state": ["The learned potential PET-MAD, first guess at the structure, which DFT may not use (12 atoms): 16 s on 4 vCPUs (AMD EPYC).", "r²SCAN single point, 3 runs (12 atoms): from 13 s (180 k-points, light settings) to 20 s (48 k-points, spin-polarised) on 4 vCPUs (AMD EPYC), summing to 47 s.", "r²SCAN single point, 9 runs: from 11 s (12 atoms, 180 k-points, spin-polarised, light settings) to 30 s (24 atoms, 100 k-points, spin-polarised, light settings) on 16 vCPUs (AMD EPYC), summing to 2.5 min.", "r²SCAN relaxation, 2 runs (12 atoms, 6 steps): 18 s (192 k-points) and 1.9 min (440 k-points) on 16 vCPUs (AMD EPYC).", "r²SCAN single point with band energies (12 atoms, 270 k-points, bands at 348 k-points): 20 s on 16 vCPUs (AMD EPYC).", "r²SCAN single point with density of states (12 atoms, 112 k-points, 896-point k-mesh for the density of states): 13 s on 16 vCPUs (AMD EPYC).", "r²SCAN+SOC single point with density of states (12 atoms, 112 k-points, 896-point k-mesh for the density of states): 46 s on 16 vCPUs (AMD EPYC).", "Together these used 1.7 vCPU-hours."]}}